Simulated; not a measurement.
{"formula": "YHgTl", "space_group": "P-3m1", "property": "orbital make-up of the electronic states", "method": {"name": "r²SCAN, with Löwdin's projections of the states", "program": "our DFT code", "known_error": "In our tests on 61 crystals, our DFT code and VASP agreed within 0.05 eV on a centre and 1 point on a share nine times in ten, but another choice of orbitals often changes a share by 10 to 60% of itself, and typically moves a centre by 0.1 eV, or by 0.3 for an early metal's d and 0.7 for a metal's p."}, "notes": ["Our DFT code projects the states on free atoms' orbitals, made orthogonal by Löwdin's method, and our own script averages over energy, so counts and shares are approximate.", "A shell's centre is the mean energy of the middle 80% of its filled states, over all its element's atoms, and its marks are the means around their 10% and 90% points. Its count includes its share of the bonds, so a formally empty shell has one too.", "Energies are from the Fermi level, and states are counted down to −17 eV. A shell may have gaps between its marks, so its centre is a mean and needn't be a level. Weight in a distant band can pull a mark far out, and the centre too.", "Densities of states are of both spins, and are converged to about 5%, except beside narrow peaks and in dips. Those at the Fermi level are averaged over about 0.1 eV, so beside a steep edge they take in its tail.", "The rest of the states lies in shells that aren't named, such as most elements' outer s, or in no orbital, as between the atoms. Most metals' empty p shells aren't projected on, so their neighbours' counts and shares take in part of that weight.", "The d shell of Y is wide enough to take in part of the neighbours' states, so its weight in the filled states and at the Fermi level can be too high.", "These states are calculated without spin–orbit coupling, which would split Hg 5d and Tl 6p."], "structure": {"cell": {"a": 4.831, "c": 7.65}, "sites": [["Y", "2c", 0, 0, 0.2321], ["Hg", "2d", "1/3", "2/3", 0.0265], ["Tl", "2d", "1/3", "2/3", 0.433]], "relaxed_in": "r²SCAN", "starting_structure": "a calculated one, made by putting other elements into a structure from the Materials Project or the Crystallography Open Database and relaxing it with the learned potential PET-OMat"}, "values": {"filled_shells": {"Y 4d": {"electrons_per_atom": 2.2, "centre_eV": -2.35, "lower_mark_eV": -7.4, "upper_mark_eV": -0.6}, "Hg 5d": {"electrons_per_atom": 9.9, "centre_eV": -8.01, "lower_mark_eV": -8.9, "upper_mark_eV": -7.0}, "Tl 6s": {"electrons_per_atom": 1.3, "centre_eV": -7.24, "lower_mark_eV": -9.7, "upper_mark_eV": -3.5}, "Tl 6p": {"electrons_per_atom": 2.3, "centre_eV": -3.0, "lower_mark_eV": -7.9, "upper_mark_eV": -1.0}}, "states_at_the_fermi_level_per_eV_per_atom": 0.17, "mean_states_per_eV_per_atom_in_ranges_from_the_fermi_level": {"−1.5 to 0 eV": 0.47, "−0.3 to 0 eV": 0.12, "0 to 0.3 eV": 0.26, "0 to 1.5 eV": 0.57}, "shares_at_the_fermi_level_percent": {"Y 4d": 62, "Tl 6p": 19, "Tl 6s": 4, "Hg 5d": 2, "the rest": 13}, "states_at_the_fermi_level_per_eV_per_atom_of_its_element": {"Y 4d": 0.32, "Hg 5d": 0.01, "Tl 6s": 0.02, "Tl 6p": 0.1}}, "ground_state": {"method": "r²SCAN", "program": "our DFT code", "energy_above_hull_meV_per_atom": 14, "magnetic_order": "none"}, "notes_on_the_results": {"notes": ["Within 1.5 eV of the Fermi level the density of states, per eV and atom and averaged over about 0.1 eV, is highest (0.84) at +0.85 eV. Within 1.5 eV of the Fermi level it is lowest (0.11) at −0.20 eV."]}, "run_times": {"this_property": ["Our DFT code, r²SCAN single point with density of states (6 atoms, 405 k-points, 2,304-point k-mesh for the density of states): 12 s on 16 vCPUs (Intel Xeon)."]}}